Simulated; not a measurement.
{"formula": "Ac3ScP2N6", "space_group": "P-3m1", "property": "spin–orbit splittings at the band edges", "method": {"name": "r²SCAN with spin–orbit coupling", "program": "dft", "known_error": "In our tests on 11 semiconductors with no atom heavier than tellurium, r²SCAN's split-off energies were typically 5% under the measured ones (in Carrier and Wei, arXiv:cond-mat/0403409), while its gaps are usually too narrow, and its spin splittings have had only one test against measurement (Sakano et al., arXiv:1205.3005)."}, "notes": ["The bands, and so the gap, were made self-consistent with spin–orbit coupling, with no atom moved.", "The crystal has an inversion, which with time reversal keeps every level twofold, so no band's spins are split.", "Coordinates of k are in the reciprocal axes of the conventional cell.", "The remaining notes are on the crystal's structure and ground state.", "The gap in r²SCAN is typically 20 to 30% too narrow, by our tests."], "structure": {"cell": {"a": 5.697, "c": 6.718}, "sites": [["Sc", "1a", 0, 0, 0], ["Ac", "1b", 0, 0, 0.5], ["Ac", "2d", "1/3", "2/3", 0.1568], ["P", "2d", "1/3", "2/3", 0.699], ["N", "6i", 0.1776, 0.8224, 0.8015]], "relaxed_in": "r²SCAN", "starting_structure": "a calculated one from the Alexandria database"}, "values": {"r²SCAN_gap_without_the_coupling_eV": 1.36, "r²SCAN_gap_with_the_coupling_eV": 1.35, "valence_top_at": "near k = (0, 0, 0.4)", "conduction_bottom_at": "K", "valence_spin_splitting_meV": 0, "valence_spin_splitting_coefficient_α_eV_Å": 0, "conduction_spin_splitting_meV": 0, "conduction_spin_splitting_coefficient_α_eV_Å": 0}, "ground_state": {"method": "r²SCAN", "program": "dft", "energy_above_hull_meV_per_atom": 0, "magnetic_order": "none"}, "notes_on_the_results": {"notes": ["Without the coupling, neither edge is a threefold level that lies clear of the other bands, so no split-off energy is given."]}, "run_times": {"this_property": ["r²SCAN+SOC single point with band energies (12 atoms, 4×4×4 k-mesh, with a search for the band edges over many further k-points): 2.7 min on 16 vCPUs (Intel Xeon)."]}}